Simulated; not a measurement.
{"formula": "Cs2RbTaPo4", "space_group": "I-42m", "property": "Bader charges", "method": {"name": "r²SCAN+rVV10, with Bader's analysis of the density", "program": "our DFT code", "known_error": "In our tests on over 100 crystals, our DFT code's and VASP's mean charges of an element differed by 0.01 e in the median, and by about 0.3 e at most, in perchlorates, where our DFT code's match a calculation with all the electrons."}, "notes": ["A Bader charge is not an oxidation state: in a salt it's usually smaller, and in an alloy it also counts how the atoms share the space.", "Our own script averages the atoms' charges, and gives any maximum of the density on a bond between two like atoms of a non-metal or metalloid to those atoms.", "The values leave out spin–orbit coupling.", "The remaining notes are on the crystal's structure and ground state.", "One compound that might be among its lowest competing phases, Ta₂₁Po₁₃ (structure by analogy, space group P6mm, with 136 atoms in its primitive cell), went uncalculated, so the energy above the hull may be too low.", "Nearly all the compounds of Po from which the hull is built are copies of like elements' compounds, so a missing competing phase is likelier than usual.", "Without spin–orbit coupling, the gap in r²SCAN+rVV10 of a compound of Pb, Bi or Po can be far wider than the real one, as it is in PbTe and Bi₂Te₃.", "With spin–orbit coupling a gap in r²SCAN+rVV10 is usually too narrow, so it needn't be nearer the real one than the gap without."], "values": {"mean_charges_e": {"Cs": 0.75, "Rb": 0.78, "Ta": 1.31, "Po": -0.9}, "mean_basin_volumes_Å3": {"Cs": 41.7, "Rb": 32.4, "Ta": 21.0, "Po": 60.3}}, "structure": {"cell": {"a": 9.248, "c": 8.839}, "sites": [["Cs", "4c", 0, 0.5, 0], ["Rb", "2a", 0, 0, 0], ["Ta", "2b", 0, 0, 0.5], ["Po", "8i", 0.1694, 0.1694, 0.3236]], "relaxed_in": "r²SCAN+rVV10", "starting_structure": "a guess, made by putting other elements into another crystal's structure, with its cell estimated from like compounds, by learned potentials and a fit to DFT's volumes"}, "ground_state": {"method": "r²SCAN+rVV10", "program": "our DFT code", "energy_above_hull_meV_per_atom": 23, "magnetic_order": "none"}, "run_times": {"this_property": ["Our DFT code, r²SCAN+rVV10 single point with Bader charges (8 atoms, 5×5×5 k-mesh): 68 s on 4 vCPUs (Intel Xeon)."]}}